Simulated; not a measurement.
{"formula": "PbS", "space_group": "Fm-3m", "property": "relaxed structure and ground state", "method": {"name": "PBE0", "program": "dft", "in_general": "The crystal is relaxed with density functional theory in a plane-wave PAW code, using PBE0, a hybrid functional with a quarter of exact exchange, with spin. DFT starts from a learned potential's guess (PET-MAD or PET-OMat) where that lies near the starting structure, and from the starting structure too where the guess goes far. A few collinear magnetic orders are tried wherever a moment survives, and the relaxation keeps the starting symmetry unless such an order lowers it. All this is at 0 K, for perfectly ordered crystals, without zero-point energy, spin–orbit coupling, a Hubbard U or long-range dispersion forces. Here r²SCAN relaxes each crystal first and searches its magnetic orders. PBE0 then relaxes it again on a coarser k-mesh, and its energy is corrected to the usual mesh by the change that r²SCAN shows between the two. In HSE06, where we tested it, that leaves an error of about 2 meV per atom in an insulator, and up to 20 in a metal. Where both functionals give a crystal no moments and a gap of over 0.15 eV, and r²SCAN shows that the coarser mesh displaces its structure, that is corrected in the same way.", "caveats": ["PBE0 is meant for wide gaps. In our tests, those that it put under 5 eV were 0.5 eV too wide on average, though ZnO's and AgCl's were a little too narrow.", "Spin–orbit coupling, which is left out, may narrow or close this gap. In our tests on 186 insulators with lead, pooled over methods from PBE and r²SCAN to hybrids and G₀W₀, it took 0.3 eV off the gap in the median, and up to 1.4."]}, "values": {"volume_Å3_per_atom": 26.55, "density_g_per_cm3": 7.48, "formation_energy_eV_per_atom": -0.581, "band_gap_eV": 1.37, "least_direct_gap_eV": 1.37, "magnetic_order": "none"}, "structure": {"cell": {"a": 5.966}, "sites": [["Pb", "4a", 0, 0, 0], ["S", "4b", 0.5, 0.5, 0.5]], "relaxed_in": "PBE0", "starting_structure": "a measured one from the Crystallography Open Database", "before_relaxation": {"space_group": "Fm-3m", "cell": {"a": 5.93}, "sites": [["Pb", "4a", 0, 0, 0], ["S", "4b", 0.5, 0.5, 0.5]]}}, "measured": ["Measured at 250 K: a = 5.930 Å (Noda et al., Acta Crystallographica C, 1987; COD 9013402). The relaxed volume is 1.8% larger."], "notes_on_the_results": {"notes": ["Relaxed PbS: space group Fm-3m, 2 atoms in the primitive cell, 26.55 Å³ per atom, 7.48 g/cm³", "Neighbours: Pb has 6 S at 2.98 Å [PbS₆ octahedron]. S has 6 Pb at 2.98 Å.", "Formation energy: −0.581 eV per atom, from fcc Pb (space group Fm-3m) and orthorhombic S₈ (space group Fddd).", "Magnetism: no moments.", "r²SCAN had relaxed the crystal to 26.65 Å³ per atom.", "Band gap (PBE0): 1.37 eV, direct, at L. Spin–orbit coupling, which is left out, may narrow or close this gap. In our tests on 186 insulators with lead, pooled over methods from PBE and r²SCAN to hybrids and G₀W₀, it took 0.3 eV off the gap in the median, and up to 1.4. On this structure r²SCAN's gap is 0.68 eV, and direct. PBE0 is meant for wide gaps. In our tests, those that it put under 5 eV were 0.5 eV too wide on average, though ZnO's and AgCl's were a little too narrow."]}, "run_times": {"this_calculation": ["r²SCAN single point, 3 runs (2 atoms): from 1 s (5×5×5 k-mesh) to 7 s (6×6×6 k-mesh, spin-polarised) on 4 vCPUs (Intel Xeon), summing to 11 s.", "r²SCAN relaxation, 2 runs (2 atoms, 4 steps): 3 s (7×7×7 k-mesh) and 9 s (9×9×9 k-mesh) on 4 vCPUs (Intel Xeon).", "PBE0 relaxation (2 atoms, 5×5×5 k-mesh, 4 steps): 13 s on 16 vCPUs (Intel Xeon).", "r²SCAN single point with band energies, 2 runs (2 atoms, 432 k-points): 1 s (bands at 12 k-points) and 2 s (bands at 96 k-points) on 4 vCPUs (Intel Xeon).", "PBE0 single point (2 atoms, 7×7×7 k-mesh): 6 s on 16 vCPUs (Intel Xeon).", "PBE0 single point with band energies (2 atoms, 7×7×7 k-mesh, bands at 1 k-point): 6 s on 16 vCPUs (Intel Xeon).", "Together these used 8.4 vCPU-minutes."]}}